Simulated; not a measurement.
{"formula": "ZrMnSb2", "space_group": "P-3m1", "property": "magnetic ground state among collinear orders", "method": {"name": "r²SCAN", "program": "dft", "known_error": "On metals of V to Ni other than oxides and halides in our tests, it told rightly whether a magnet has a net moment or is an antiferromagnet in 82 of 96, made strong magnets' net moments 14% too large on average, and gave moments to 13 of 22 that have no magnetic order. Its competing phases and elements may have used any of our builds. Put on one zero, their energies agreed within 0.13 meV per atom in nine of ten, but about one magnetic run in fifty ended in another state."}, "notes": ["The moments are spins alone, and a site's is that within a sphere whose radius is about 0.4 of its atom's shortest bond.", "The values with spin–orbit coupling rest on a further run, with no atom moved and the spins started along c. All the others leave it out.", "Moments that are too large can reverse the polarisation's sign, as they do in iron.", "In our tests r²SCAN made most magnetic metals' net moments too large, a few by over half. A weak moment can be several times too large, and even a large one may not be real."], "caution": "Some of these results are doubtful; see the notes after them.", "values": {"magnetic_order": "ferromagnetic", "kind_of_order_is_decided_in_this_method": true, "net_moment_μB_per_formula_unit": 4.21, "magnetisation_T": 0.52, "site_moments_μB": {"Zr": 0.16, "Mn": 4.02, "Sb": -0.07}, "spin_polarisation_at_fermi_level_percent": -8, "with_spin_orbit": {"sizes_of_spin_moments_μB": {"Zr": 0.16, "Mn": 4.02}, "net_spin_moment_μB_per_formula_unit": 4.22}, "without_it_on_the_same_k_points": {"sizes_of_spin_moments_μB": {"Zr": 0.16, "Mn": 4.02}, "net_spin_moment_μB_per_formula_unit": 4.22}, "list_of_orders": [{"order": "parallel spins", "energy_meV_per_magnetic_atom": 0}, {"order": "spins opposed in none of the Mn–Mn pairs at 4.06 Å, half at 6.60 Å and none at 7.04 Å", "energy_meV_per_magnetic_atom": 11.0}, {"order": "spins opposed in none of the Mn–Mn pairs at 4.06 Å, all at 6.60 Å and none at 7.04 Å", "energy_meV_per_magnetic_atom": 34}, {"order": "spins opposed in 2/3 of the Mn–Mn pairs at 4.06 Å, none at 6.60 Å and 2/3 at 7.04 Å", "energy_meV_per_magnetic_atom": 69}]}, "structure": {"cell": {"a": 4.062, "c": 6.592}, "sites": [["Zr", "1a", 0, 0, 0], ["Mn", "1b", 0, 0, 0.5], ["Sb", "2d", "1/3", "2/3", 0.269]], "relaxed_in": "r²SCAN", "starting_structure": "a calculated one from the Alexandria database"}, "ground_state": {"method": "r²SCAN", "program": "dft", "energy_above_hull_meV_per_atom": 0}, "notes_on_the_results": {"notes": ["By their coarse meshes of k-points, the list's energies can be several meV off.", "The polarisation is averaged over about 0.1 eV, and is negative since it favours the minority spin.", "This is the lowest state found from seven collinear starts. The list's distances and energies, per Mn, are from rougher runs with fewer k-points, on the structure relaxed from parallel spins. With the full k-points, and relaxed only where that promised a gain, the best other state lies 11.2 meV per Mn higher. The best other state turns over less often than the simplest orders do, as with two layers up and two down, or unevenly, as with one spin in four. Against parallel spins, the lowest of the simplest lies at +33 meV per Mn with the full k-points. The list leaves out further states, from +89 up."]}}